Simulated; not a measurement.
{"formula": "IrSbAs", "space_group": "P2_1/c", "property": "electric field gradients and quadrupole couplings", "method": {"name": "r²SCAN", "program": "dft", "known_error": "These runs use's own PAW data, which differ from the ground state's."}, "notes": ["The gradients are for atoms at rest. Vzz is the tensor's principal value of largest size. A coupling is the size of eQVzz/h, for the isotope's tabulated quadrupole moment Q (Stone, IAEA, INDC(NDS)-0833, 2021).", "Spin–orbit coupling is left out, which can move the gradients at and beside Ir and Sb. In our tests it moved some heavy elements' by next to nothing, and Bi's in Bi₂Se₃ by over half.", "The remaining notes are on the crystal's structure and ground state.", "The crystal lies 108 meV per atom above another structure of this formula, one from Alexandria in space group P2_1/c too but with its atoms arranged differently."], "caution": "Some of these results are doubtful; see the notes after them.", "values": {"sites": {"Ir": {"Vzz_1e21_V_per_m2": 19.5, "asymmetry": 0.42, "Vzz_axis": "at 33° to its shortest bond (to As)", "isotope": "191Ir", "quadrupole_coupling_size_MHz": 386, "highest_NQR_line_MHz": 198}, "Sb": {"Vzz_1e21_V_per_m2": -23.4, "asymmetry": 0.51, "isotope": "121Sb", "quadrupole_coupling_size_MHz": 307, "highest_NQR_line_MHz": 88.0}, "As": {"Vzz_1e21_V_per_m2": -7.45, "asymmetry": 1.0, "isotope": "75As", "quadrupole_coupling_size_MHz": 56.0, "highest_NQR_line_MHz": 32.3}}}, "structure": {"cell": {"a": 6.354, "b": 6.354, "c": 6.503, "beta": 113.93}, "sites": [["Ir", "4e", 0.2419, 0.0086, 0.2144], ["Sb", "4e", 0.1644, 0.6302, 0.3161], ["As", "4e", 0.3501, 0.1319, 0.6175]], "relaxed_in": "r²SCAN", "starting_structure": "a calculated one from the Materials Project"}, "ground_state": {"method": "r²SCAN", "program": "dft", "energy_above_hull_meV_per_atom": 108, "magnetic_order": "none"}, "notes_on_the_results": {"notes": ["By Löwdin's projections in the DFT code, Ir's d orbitals hold 8.08 electrons, and dxy + dx²−y² − (dxz + dyz)/2 − dz² is +0.05, with z along the axis of Vzz. These counts move charge from anions to cations, so they compare only between sites with like neighbours, and to about 0.03 electron. A positive imbalance makes Vzz more positive, but uneven p orbitals, which aren't counted, often outweigh it.", "The gradient at Ir is less sure than the known error says.", "Where the asymmetry is near 1, Vzz's sign and axis say little.", "The remaining notes are on the crystal's structure and ground state.", "In r²SCAN, a gap as narrow as this crystal's is often half the real one, or less."]}, "run_times": {"this_property": ["r²SCAN single point with electric field gradients (12 atoms, 180 k-points): 30 s on 4 vCPUs (Intel Xeon).", "r²SCAN single point (12 atoms, 180 k-points): 67 s on 4 vCPUs (Intel Xeon).", "Together these used 6.5 vCPU-minutes."]}}